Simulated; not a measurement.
{"formula": "PbWO4", "space_group": "I4_1/a", "property": "the gap in a hybrid made for molecules, with unscreened exchange at long range", "method": {"name": "a long-range corrected hybrid, starting from the crystal as relaxed in r²SCAN", "program": "dft", "settings": {"hybrid": "CAM-B3LYP"}, "run_in": "CAM-B3LYP", "as_run": ["The DFT code calculated the crystal as relaxed in r²SCAN, with no atom moved, in CAM-B3LYP, which has 19% exact exchange at short range and 65% at long range, with parameters fitted to molecules."], "in_general": "CAM-B3LYP (Yanai et al., 2004) and LC-ωPBE (Vydrov and Scuseria, 2006) lack a crystal's screening. Spin–orbit coupling and zero-point motion are left out. Allowing for those, in our tests CAM-B3LYP's gaps were 1 to 3 eV too wide in semiconductors and main-group oxides, and LC-ωPBE's 4 to 5, reaching 5 and 7 with partly filled d shells. CAM-B3LYP was within about 1 eV in alkali halides and alkaline-earth fluorides. The DFT code gives the levels and the moments. Our own scripts find the band edges, taking levels between the k-mesh's points from a like hybrid of shorter range.", "caveats": ["Spin–orbit coupling, which is left out, may narrow this gap. In our tests on 186 insulators with lead, pooled over methods from PBE and r²SCAN to hybrids and G₀W₀, it took 0.3 eV off the gap in the median, and up to 1.4."]}, "notes": ["The DFT code calculated the crystal as relaxed in r²SCAN, with no atom moved, in CAM-B3LYP, which has 19% exact exchange at short range and 65% at long range, with parameters fitted to molecules."], "values": {"band_gap_by_CAM-B3LYP_in_eV": 7.35}, "structure": {"origin_choice": 2, "cell": {"a": 5.482, "c": 12.029}, "sites": [["Pb", "4a", 0, 0.25, 0.125], ["W", "4b", 0, 0.25, 0.625], ["O", "16f", 0.1412, 0.0182, 0.7073]], "relaxed_in": "r²SCAN", "starting_structure": "a measured one from the Crystallography Open Database"}, "notes_on_the_results": {"notes": ["Band gap (CAM-B3LYP): 7.35 eV, indirect, from a point near k = (0.34, 0.4, 0) to a point near k = (0.48, 0.02, 0). The least direct gap is 7.46 eV, at a point near k = (0.46, 0, 0). Spin–orbit coupling, which is left out, may narrow this gap. In our tests on 186 insulators with lead, pooled over methods from PBE and r²SCAN to hybrids and G₀W₀, it took 0.3 eV off the gap in the median, and up to 1.4. r²SCAN's own gap is 3.67 eV, and its least direct gap is 3.78 eV. Here k is in the reciprocal axes of the conventional cell."]}, "run_times": {"this_calculation": ["CAM-B3LYP single point (12 atoms, 32 k-points): 14 s on 16 vCPUs (AMD EPYC).", "The DFT code, double-range-separated hybrid single point with band energies (12 atoms, 32 k-points, bands at 5 k-points): 24 s on 16 vCPUs (AMD EPYC).", "Together these used 10 vCPU-minutes."]}}